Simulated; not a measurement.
{"material": "Ge/Si₀.₈₁₂₅Ge₀.₁₈₇₅ on Si₀.₂₁₈₇₅Ge₀.₇₈₁₂₅(001)", "family": "junctions of silicon, germanium and tin", "design": {"substrate": "Si0.21875Ge0.78125", "face": "001", "first": "Ge", "second": "Si0.8125Ge0.1875"}, "junction": "Ge/Si₀.₈₁₂₅Ge₀.₁₈₇₅ on Si₀.₂₁₈₇₅Ge₀.₇₈₁₂₅(001)", "substrate": "Si0.21875Ge0.78125", "face": "001", "method": "VASP. Each layer is strained to the substrate's lattice and relaxed in r²SCAN+rVV10. Its band edges are HSE06's, plus the shift that spin–orbit coupling gives the valence edge in r²SCAN. A superlattice of the two, relaxed in r²SCAN, lines them up. An alloy's conduction edge is the centre of its lowest unfolded valley. Its valence edge comes from the centre of its cell's three top levels, split again by the standard three-band formula, with its parents' calculated splitting under this strain and the cell's own strength of spin–orbit coupling.", "check_against_measurements": {"summary": "Against 19 measured junctions on (001), the barrier for holes missed by 0.10 eV on average, which passed narrowly. Most were measured by only one laboratory each, 17 have pure silicon as one side, and only three differ in tin, by up to 10%. The four barriers for electrons all join silicon to alloys with at most 35% germanium, so those in germanium-rich or tin alloys are unchecked, as are junctions of germanium with its tin alloys, the (110) face and the gaps.", "properties": {"barrier for holes": {"bar": "met", "least_change_taken_as_resolved": "0.2 eV"}, "barrier for electrons": {"bar": "missed, with only four measured junctions against the six needed, though those were 0.05 eV off on average", "least_change_taken_as_resolved": "0.2 eV"}}}, "limits": "The atoms are at rest and the interfaces abrupt. Each layer is taken as coherent and uniform, whether or not it could be grown so. This method's gaps are mostly too small, by up to about 0.3 eV in cubic III–V compounds, 0.5 in cubic II–VI ones and 0.9 in ZnO, so it can close a narrow gap that is really open. Against the centre of the top levels in cells of 256 atoms, in r²SCAN without spin–orbit coupling, an alloy's valence edge was mostly within 0.04 eV, but up to 0.12 too low in alloys of very unlike anions, whose highest, partly localised level lay up to 0.18 above it. The small cell also mixes the valleys, so the conduction edge can lie 0.3 eV above the cell's lowest level, and is then uncertain by about 0.1.", "definition": "A barrier is the step in energy that a carrier meets in passing from the first layer into the second, as the mean of the superlattice's two interfaces. For electrons it is the second layer's conduction edge less the first's, and for holes the first layer's valence edge less the second's.", "barriers_eV": {"HSE06": {"electrons": -0.592, "holes": 0.456}, "HSE06 with spin–orbit coupling": {"electrons": -0.592, "holes": 0.546}}, "alignment_as_calculated": "of type II, with electrons in the second layer and holes in the first, whose edges lie 0.12 eV apart (within the method's error of touching)", "first_layer": {"material": "Ge", "cell": "four atoms", "unstrained_a_by_Vegards_law_A": 5.65, "mean_strain_in_plane_percent": -0.85, "strain_along_growth_axis_percent": 0.64, "mean_tensile_stress_in_plane_GPa": -1.3, "mean_bond_lengths_A": {"Ge–Ge": 2.438}, "band_gap_eV": {"HSE06": 0.804, "HSE06 with spin–orbit coupling": 0.708}, "HSE06_valleys_above_conduction_edge_eV": {"L": [0.0, 0.0, 0.0, 0.0], "Δ": [0.14, 0.14, 0.29], "Γ": [0.16], "X": [0.35, 0.35, 0.47]}, "r2SCAN_splitting_of_top_two_valence_bands_eV": 0.07, "structure_before_relaxing": {"cell_A": [[3.961, 0.0, 0.0], [0.0, 3.961, 0.0], [0.0, 0.0, 5.695]], "symbols": ["Ge", "Ge", "Ge", "Ge"], "positions_A": [[0.0, 0.0, 0.712], [1.981, 0.0, 2.136], [1.981, 1.981, 3.56], [0.0, 1.981, 4.984]]}, "structure_after_relaxing": {"cell_A": [[3.961, 0.0, 0.0], [0.0, 3.961, 0.0], [0.0, 0.0, 5.686]], "symbols": ["Ge", "Ge", "Ge", "Ge"], "positions_A": [[0.0, -0.0, 0.711], [1.981, 0.0, 2.132], [1.981, 1.981, 3.554], [-0.0, 1.981, 4.976]]}}, "second_layer": {"material": "Si0.8125Ge0.1875", "cell": "one special quasirandom structure of 32 atoms", "unstrained_a_by_Vegards_law_A": 5.473, "mean_strain_in_plane_percent": 2.36, "strain_along_growth_axis_percent": -1.96, "mean_tensile_stress_in_plane_GPa": 4.0, "mean_bond_lengths_A": {"Ge–Ge": 2.457, "Si–Ge": 2.413, "Si–Si": 2.379}, "band_gap_eV": {"HSE06": 0.668, "HSE06 with spin–orbit coupling": 0.662}, "HSE06_valleys_above_conduction_edge_eV": {"Δ": [0.41, 0.41, 0.0], "X": [0.48, 0.49, 0.17], "L": [0.91, 0.9, 0.9, 0.91], "Γ": [2.23]}, "splitting_of_top_two_valence_bands_from_its_parents_under_this_strain_eV": 0.273, "small_cells_own_highest_level_above_the_valence_edge_eV": -0.001, "structure_before_relaxing": {"cell_A": [[7.922, 0.0, 0.0], [0.0, 7.922, 0.0], [0.0, 0.0, 10.709]], "symbols": ["Si", "Si", "Si", "Si", "Si", "Si", "Ge", "Si", "Si", "Ge", "Si", "Si", "Si", "Si", "Si", "Si", "Si", "Ge", "Ge", "Si", "Si", "Si", "Si", "Ge", "Si", "Si", "Si", "Si", "Si", "Si", "Si", "Ge"], "positions_A": [[0.0, 0.0, 0.669], [1.981, 0.0, 2.008], [1.981, 1.981, 3.347], [0.0, 1.981, 4.685], [0.0, 0.0, 6.024], [1.981, 0.0, 7.362], [1.981, 1.981, 8.701], [0.0, 1.981, 10.04], [0.0, 3.961, 0.669], [1.981, 3.961, 2.008], [1.981, 5.942, 3.347], [0.0, 5.942, 4.685], [0.0, 3.961, 6.024], [1.981, 3.961, 7.362], [1.981, 5.942, 8.701], [0.0, 5.942, 10.04], [3.961, 0.0, 0.669], [5.942, 0.0, 2.008], [5.942, 1.981, 3.347], [3.961, 1.981, 4.685], [3.961, 0.0, 6.024], [5.942, 0.0, 7.362], [5.942, 1.981, 8.701], [3.961, 1.981, 10.04], [3.961, 3.961, 0.669], [5.942, 3.961, 2.008], [5.942, 5.942, 3.347], [3.961, 5.942, 4.685], [3.961, 3.961, 6.024], [5.942, 3.961, 7.362], [5.942, 5.942, 8.701], [3.961, 5.942, 10.04]]}, "structure_after_relaxing": {"cell_A": [[7.922, 0.0, 0.0], [0.0, 7.922, 0.0], [0.0, 0.0, 10.731]], "symbols": ["Si", "Si", "Si", "Si", "Si", "Si", "Ge", "Si", "Si", "Ge", "Si", "Si", "Si", "Si", "Si", "Si", "Si", "Ge", "Ge", "Si", "Si", "Si", "Si", "Ge", "Si", "Si", "Si", "Si", "Si", "Si", "Si", "Ge"], "positions_A": [[0.024, -0.006, 0.65], [1.974, -0.001, 2.022], [1.977, 1.956, 3.379], [0.026, 1.98, 4.725], [-0.003, -0.008, 6.03], [1.973, -0.029, 7.353], [1.954, 1.984, 8.694], [-0.025, 1.981, 10.07], [-0.026, 3.969, 0.65], [1.973, 3.961, 2.022], [1.977, 5.965, 3.377], [-0.003, 5.941, 4.698], [0.005, 3.968, 6.03], [1.973, 3.99, 7.353], [1.955, 5.938, 8.694], [0.003, 5.942, 10.043], [3.938, -0.007, 0.691], [5.949, -0.029, 2.007], [5.945, 2.007, 3.381], [3.935, 1.98, 4.727], [3.965, -0.008, 6.042], [5.95, -0.001, 7.368], [5.968, 1.977, 8.695], [3.988, 1.981, 10.073], [3.985, 3.97, 0.691], [5.948, 3.99, 2.007], [5.945, 5.918, 3.378], [3.964, 5.941, 4.7], [3.957, 3.968, 6.042], [5.95, 3.962, 7.367], [5.967, 5.946, 8.694], [3.958, 5.942, 10.045]]}}, "superlattice_before_relaxing": {"cell_A": [[7.922, 0.0, 0.0], [0.0, 7.922, 0.0], [0.0, 0.0, 33.155]], "symbols": ["Ge", "Ge", "Ge", "Ge", "Ge", "Ge", "Ge", "Ge", "Ge", "Ge", "Ge", "Ge", "Ge", "Ge", "Ge", "Ge", "Ge", "Ge", "Ge", "Ge", "Ge", "Ge", "Ge", "Ge", "Ge", "Ge", "Ge", "Ge", "Ge", "Ge", "Ge", "Ge", "Ge", "Ge", "Ge", "Ge", "Ge", "Ge", "Ge", "Ge", "Ge", "Ge", "Ge", "Ge", "Ge", "Ge", "Ge", "Ge", "Si", "Si", "Si", "Si", "Si", "Si", "Ge", "Si", "Si", "Ge", "Si", "Si", "Si", "Si", "Si", "Si", "Si", "Ge", "Ge", "Si", "Si", "Si", "Si", "Ge", "Si", "Si", "Si", "Si", "Si", "Si", "Si", "Ge", "Si", "Si", "Si", "Si", "Si", "Ge", "Si", "Si", "Si", "Ge", "Ge", "Si", "Si", "Si", "Si", "Si"], "positions_A": [[7.922, 7.922, 0.711], [1.981, 7.922, 2.132], [1.981, 1.981, 3.554], [7.922, 1.981, 4.976], [7.922, 7.922, 6.397], [1.981, 7.922, 7.819], [1.981, 1.981, 9.24], [7.922, 1.981, 10.662], [7.922, 7.922, 12.083], [1.981, 7.922, 13.505], [1.981, 1.981, 14.927], [7.922, 1.981, 16.348], [7.922, 3.961, 0.711], [1.981, 3.961, 2.132], [1.981, 5.942, 3.554], [7.922, 5.942, 4.976], [7.922, 3.961, 6.397], [1.981, 3.961, 7.819], [1.981, 5.942, 9.24], [7.922, 5.942, 10.662], [7.922, 3.961, 12.083], [1.981, 3.961, 13.505], [1.981, 5.942, 14.927], [7.922, 5.942, 16.348], [3.961, 7.922, 0.711], [5.942, 7.922, 2.132], [5.942, 1.981, 3.554], [3.961, 1.981, 4.976], [3.961, 7.922, 6.397], [5.942, 7.922, 7.819], [5.942, 1.981, 9.24], [3.961, 1.981, 10.662], [3.961, 7.922, 12.083], [5.942, 7.922, 13.505], [5.942, 1.981, 14.927], [3.961, 1.981, 16.348], [3.961, 3.961, 0.711], [5.942, 3.961, 2.132], [5.942, 5.942, 3.554], [3.961, 5.942, 4.976], [3.961, 3.961, 6.397], [5.942, 3.961, 7.819], [5.942, 5.942, 9.24], [3.961, 5.942, 10.662], [3.961, 3.961, 12.083], [5.942, 3.961, 13.505], [5.942, 5.942, 14.927], [3.961, 5.942, 16.348], [0.024, 7.916, 17.709], [1.974, 7.922, 19.081], [1.977, 1.956, 20.438], [0.026, 1.98, 21.784], [7.92, 7.914, 23.089], [1.973, 7.894, 24.412], [1.954, 1.984, 25.753], [7.897, 1.981, 27.129], [7.897, 3.969, 17.709], [1.973, 3.961, 19.081], [1.977, 5.965, 20.436], [7.92, 5.941, 21.757], [0.005, 3.968, 23.089], [1.973, 3.99, 24.412], [1.955, 5.938, 25.753], [0.003, 5.942, 27.102], [3.938, 7.915, 17.75], [5.949, 7.893, 19.066], [5.945, 2.007, 20.44], [3.935, 1.98, 21.786], [3.965, 7.915, 23.101], [5.95, 7.922, 24.427], [5.968, 1.977, 25.754], [3.988, 1.981, 27.132], [3.985, 3.97, 17.75], [5.948, 3.99, 19.066], [5.945, 5.918, 20.437], [3.964, 5.941, 21.759], [3.957, 3.968, 23.101], [5.95, 3.962, 24.426], [5.967, 5.946, 25.753], [3.958, 5.942, 27.104], [0.024, 7.916, 28.44], [1.974, 7.922, 29.812], [1.977, 1.956, 31.169], [0.026, 1.98, 32.515], [7.897, 3.969, 28.44], [1.973, 3.961, 29.812], [1.977, 5.965, 31.167], [7.92, 5.941, 32.488], [3.938, 7.915, 28.481], [5.949, 7.893, 29.797], [5.945, 2.007, 31.171], [3.935, 1.98, 32.517], [3.985, 3.97, 28.481], [5.948, 3.99, 29.797], [5.945, 5.918, 31.167], [3.964, 5.941, 32.49]]}, "superlattice_after_relaxing": {"cell_A": [[7.922, 0.0, 0.0], [0.0, 7.922, 0.0], [0.0, 0.0, 33.155]], "symbols": ["Ge", "Ge", "Ge", "Ge", "Ge", "Ge", "Ge", "Ge", "Ge", "Ge", "Ge", "Ge", "Ge", "Ge", "Ge", "Ge", "Ge", "Ge", "Ge", "Ge", "Ge", "Ge", "Ge", "Ge", "Ge", "Ge", "Ge", "Ge", "Ge", "Ge", "Ge", "Ge", "Ge", "Ge", "Ge", "Ge", "Ge", "Ge", "Ge", "Ge", "Ge", "Ge", "Ge", "Ge", "Ge", "Ge", "Ge", "Ge", "Si", "Si", "Si", "Si", "Si", "Si", "Ge", "Si", "Si", "Ge", "Si", "Si", "Si", "Si", "Si", "Si", "Si", "Ge", "Ge", "Si", "Si", "Si", "Si", "Ge", "Si", "Si", "Si", "Si", "Si", "Si", "Si", "Ge", "Si", "Si", "Si", "Si", "Si", "Ge", "Si", "Si", "Si", "Ge", "Ge", "Si", "Si", "Si", "Si", "Si"], "positions_A": [[7.922, 7.919, 0.703], [1.982, 7.917, 2.129], [1.981, 1.979, 3.549], [7.922, 1.98, 4.972], [7.921, 7.923, 6.397], [1.98, 7.922, 7.82], [1.98, 1.981, 9.244], [7.922, 1.981, 10.668], [7.923, 7.923, 12.092], [1.981, 7.924, 13.518], [1.982, 1.986, 14.942], [7.923, 1.981, 16.372], [7.933, 3.964, 0.703], [1.982, 3.966, 2.138], [1.981, 5.943, 3.558], [7.921, 5.942, 4.974], [7.922, 3.961, 6.397], [1.98, 3.961, 7.82], [1.98, 5.941, 9.244], [7.922, 5.942, 10.669], [7.921, 3.961, 12.092], [1.981, 3.96, 13.51], [1.982, 5.937, 14.932], [7.928, 5.942, 16.365], [3.961, 7.918, 0.696], [5.94, 7.922, 2.127], [5.941, 1.982, 3.547], [3.962, 1.98, 4.973], [3.963, 7.923, 6.398], [5.942, 7.923, 7.821], [5.942, 1.98, 9.244], [3.962, 1.981, 10.668], [3.96, 7.923, 12.092], [5.942, 7.923, 13.513], [5.941, 1.975, 14.943], [3.961, 1.981, 16.372], [3.95, 3.964, 0.696], [5.94, 3.961, 2.119], [5.941, 5.94, 3.547], [3.963, 5.942, 4.976], [3.962, 3.961, 6.398], [5.942, 3.961, 7.821], [5.942, 5.942, 9.244], [3.961, 5.942, 10.668], [3.963, 3.961, 12.092], [5.942, 3.961, 13.521], [5.941, 5.948, 14.941], [3.955, 5.942, 16.365], [0.03, 7.919, 17.735], [1.983, 7.922, 19.088], [1.982, 1.956, 20.442], [0.026, 1.98, 21.781], [7.919, 7.914, 23.085], [1.972, 7.894, 24.407], [1.954, 1.985, 25.749], [7.896, 1.981, 27.123], [7.903, 3.966, 17.734], [1.982, 3.962, 19.087], [1.982, 5.966, 20.44], [7.918, 5.941, 21.751], [0.005, 3.969, 23.085], [1.973, 3.991, 24.407], [1.954, 5.938, 25.747], [0.002, 5.942, 27.095], [3.932, 7.919, 17.733], [5.94, 7.898, 19.061], [5.941, 2.007, 20.442], [3.936, 1.98, 21.791], [3.966, 7.914, 23.102], [5.951, 7.922, 24.423], [5.968, 1.977, 25.749], [3.989, 1.981, 27.128], [3.981, 3.966, 17.733], [5.939, 3.986, 19.062], [5.941, 5.918, 20.43], [3.966, 5.941, 21.761], [3.958, 3.969, 23.102], [5.951, 3.962, 24.423], [5.967, 5.946, 25.747], [3.957, 5.942, 27.097], [0.023, 7.915, 28.433], [1.971, 7.921, 29.805], [1.974, 1.956, 31.159], [0.026, 1.98, 32.502], [7.896, 3.97, 28.433], [1.971, 3.962, 29.804], [1.974, 5.966, 31.158], [7.925, 5.941, 32.483], [3.937, 7.914, 28.477], [5.95, 7.89, 29.792], [5.947, 2.007, 31.16], [3.935, 1.98, 32.492], [3.985, 3.971, 28.477], [5.949, 3.993, 29.793], [5.948, 5.917, 31.169], [3.958, 5.941, 32.473]]}, "run_times": ["r²SCAN+rVV10 relaxation of a strained layer in VASP, 2 runs (4 to 32 atoms): 136 to 755 s each on 16 vCPUs (AMD EPYC).", "r²SCAN and HSE06 levels of a strained layer in VASP, 2 runs (4 to 32 atoms): 148 to 879 s each on 16 vCPUs (AMD EPYC, Intel Xeon).", "r²SCAN levels of a strained layer, without and with spin–orbit coupling, in VASP, 2 runs (4 to 32 atoms): 59 to 401 s each on 16 vCPUs (AMD EPYC).", "r²SCAN relaxation of the superlattice in VASP (96 atoms): 636 s on 60 vCPUs (AMD EPYC)."]}